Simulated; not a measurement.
{"material": "amorphous Si₇₉Al₁₅P₆ oxide", "family": "silicate glasses and oxynitrides", "design": {"base": "Si", "second": "Al", "second_percent": 15, "third": "P", "third_percent": 6, "fourth": null, "fourth_percent": 0, "nitrogen": 0}, "nominal_atomic_percent": {"Al": 5.08, "O": 66.16, "P": 2.03, "Si": 26.73}, "method": "One cell of this glass, which learned potentials quenched from the melt and DFT then relaxed. One cell's values scatter about the glass's. Springs kept the hot anions from pairing. So fast a quench leaves more disorder than a real glass has, and the composition may really crystallise or unmix. VASP then calculated the cells in r²SCAN+rVV10 at one k-point, without spin. A cell counts as relaxed if no force is over 0.15 eV/Å. A learned potential proposes how the ions follow a strain or a field, and directions in which it slides are pinned. That can leave one cell's modulus a fifth too high. The moduli are Voigt's averages, an upper bound. Neighbours are counted within 1.32 times the cation's usual distance to its three nearest anions, and their means are over the cations. The mean bond length averages each kind of bond's median. The formation energy is from the elements' crystals and molecules, whose runs had their own cutoff and k-meshes, with no correction. The electrons' responses are plain r²SCAN's. The spectrum is of independent electrons on a finer mesh, with the empty bands raised by HSE06's shift. Tauc's line is fitted where α is 30,000 to 200,000 per cm, and no gap is given where it ends well below the cells' lowest transitions. The index is at 633 nm, from ε∞ in a finite field, with that spectrum's dispersion.", "check_against_measurements": {"summary": "Against measurements on dense films and bulk glasses of oxides and oxynitrides, this method's mean error, and its root-mean-square error in a change, were: density 1% low and 5% (45 cases); Young's modulus 18% low and 21% (29 cases); index 1% high and 3% (34 cases); dielectric constant κ 3% low and 37% (76 cases); Tauc gap 13% low and 23% (31 cases, and 1 with no value). Over amorphous materials of all sorts, they were 1% high and 2% for 50 bond lengths, and 1% high and 13% for 53 coordination numbers. No formation energy or thermal conductivity was compared.", "properties": {"density": {"bar": "met", "least_change_taken_as_resolved": "12%"}, "Young's modulus": {"bar": "missed, with an error in a change of 21% (23% among films), against a bar of 11% and 64% for predicting no change", "least_change_taken_as_resolved": "26%"}, "refractive index": {"bar": "missed, with an error in a change of 4.1% among films, against a bar of 3.5% and 19% for predicting no change", "least_change_taken_as_resolved": "7%"}, "dielectric constant κ": {"bar": "missed, with an error in a change of 37% (45% among films), against a bar of 15% and 90% for predicting no change", "least_change_taken_as_resolved": "57%"}, "Tauc gap": {"bar": "missed, with an error in a change of 23%, against a bar of 9% and 39% for predicting no change", "least_change_taken_as_resolved": "26%"}, "mean bond length": {"bar": "missed, with an error in a change of 2.7% among films, against a bar of 2% and 22% for predicting no change", "least_change_taken_as_resolved": "4%"}, "mean coordination number": {"bar": "missed, with an error in a change of 13% (15% among films), against a bar of 10% and 69% for predicting no change", "least_change_taken_as_resolved": "17%"}}}, "atoms_in_the_cell": {"Al": 6, "O": 66, "P": 2, "Si": 26}, "density_g_per_cm3": 2.35, "youngs_modulus_gpa": 63.008, "mean_coordination": 4.0, "mean_bond_length_angstrom": 1.638, "formation_energy_ev_per_atom": -2.92, "bulk_modulus_gpa": 35.923, "shear_modulus_gpa": 26.087, "failures": [], "structure_from_the_learned_potential": {"cubic_cell_side_angstrom": 11.233, "positions_angstrom": {"Al": [[3.874, 5.909, 7.357], [1.745, 5.164, 8.901], [8.254, 7.167, 3.731], [3.605, 3.051, 5.867], [9.876, 0.525, 8.85], [2.777, 8.07, 4.058]], "O": [[11.16, 7.579, 0.619], [9.499, 3.631, 7.399], [8.744, 2.672, 5.088], [2.522, 7.3, 11.061], [4.982, 7.215, 0.956], [5.499, 0.605, 7.566], [10.206, 10.436, 5.383], [7.035, 1.501, 9.525], [4.729, 4.653, 6.426], [0.318, 0.062, 8.784], [6.238, 6.819, 9.395], [4.454, 1.635, 5.34], [4.566, 7.463, 7.534], [3.647, 5.004, 8.889], [10.976, 1.86, 5.755], [5.135, 0.063, 11.05], [7.57, 6.626, 0.347], [2.424, 3.946, 4.996], [2.987, 6.514, 4.887], [6.549, 4.013, 4.892], [9.942, 6.113, 7.212], [1.893, 8.81, 5.34], [7.828, 3.598, 2.639], [4.68, 8.993, 9.713], [8.809, 10.453, 9.306], [11.028, 9.353, 2.674], [9.165, 1.056, 7.328], [7.387, 5.318, 7.029], [0.369, 5.624, 5.098], [7.954, 0.657, 0.61], [2.082, 5.621, 7.106], [1.484, 10.775, 1.608], [1.874, 3.535, 9.577], [6.44, 2.975, 7.425], [7.799, 3.244, 0.087], [3.069, 2.704, 7.445], [9.108, 9.091, 7.133], [8.954, 5.997, 4.807], [3.584, 9.463, 0.822], [8.504, 5.316, 9.341], [6.722, 9.057, 8.127], [8.244, 10.855, 3.072], [0.806, 9.031, 10.022], [9.482, 7.274, 2.543], [3.311, 9.731, 3.424], [0.711, 6.336, 9.583], [2.7, 7.466, 2.413], [6.757, 1.663, 3.79], [8.639, 7.877, 9.473], [3.94, 10.333, 6.195], [0.495, 0.354, 3.71], [9.095, 9.41, 0.98], [5.734, 2.284, 1.321], [1.512, 0.048, 6.07], [2.082, 9.488, 7.852], [5.97, 4.851, 1.316], [3.643, 0.734, 1.799], [9.624, 1.731, 10.081], [4.663, 2.517, 9.414], [2.729, 10.845, 9.957], [6.194, 10.817, 5.066], [8.383, 8.726, 4.741], [10.342, 0.319, 1.66], [6.766, 6.92, 2.884], [10.601, 7.977, 5.528], [5.863, 10.966, 2.332]], "P": [[0.204, 10.813, 2.433], [9.527, 9.071, 5.674]], "Si": [[9.55, 2.313, 6.446], [7.531, 3.014, 4.112], [4.07, 10.2, 10.539], [5.195, 0.789, 1.287], [2.389, 9.93, 6.336], [8.791, 10.901, 1.536], [10.269, 6.339, 5.634], [3.463, 7.697, 1.06], [0.959, 7.54, 10.598], [5.879, 1.879, 8.495], [1.943, 5.412, 5.422], [8.155, 1.809, 10.645], [5.53, 8.081, 8.647], [6.767, 0.083, 3.639], [8.835, 5.064, 7.77], [3.054, 10.507, 2.098], [10.147, 8.316, 1.608], [6.342, 6.43, 1.42], [0.157, 0.381, 5.341], [6.831, 3.496, 1.346], [5.019, 0.284, 6.027], [3.331, 3.305, 8.895], [7.747, 6.62, 9.973], [6.316, 4.261, 6.462], [8.284, 9.174, 8.573], [1.427, 10.227, 9.128]]}}, "structure_relaxed_by_dft": {"cubic_cell_side_angstrom": 11.241, "positions_angstrom": {"Al": [[3.877, 5.914, 7.355], [1.748, 5.166, 8.904], [8.258, 7.172, 3.736], [3.614, 3.05, 5.856], [9.876, 0.528, 8.845], [2.788, 8.076, 4.061]], "O": [[11.165, 7.588, 0.613], [9.493, 3.631, 7.402], [8.764, 2.685, 5.082], [2.524, 7.31, 11.071], [4.988, 7.239, 0.955], [5.51, 0.603, 7.571], [10.214, 10.434, 5.403], [7.033, 1.497, 9.539], [4.729, 4.658, 6.428], [0.305, 0.052, 8.77], [6.232, 6.832, 9.402], [4.46, 1.628, 5.34], [4.557, 7.473, 7.541], [3.649, 5.006, 8.886], [10.986, 1.856, 5.765], [5.13, 0.067, 11.067], [7.57, 6.646, 0.345], [2.423, 3.948, 5.003], [2.996, 6.526, 4.908], [6.555, 4.012, 4.903], [9.952, 6.111, 7.224], [1.888, 8.819, 5.33], [7.828, 3.612, 2.637], [4.671, 9.0, 9.727], [8.818, 10.463, 9.31], [11.037, 9.35, 2.677], [9.159, 1.052, 7.322], [7.389, 5.329, 7.037], [0.371, 5.639, 5.106], [7.98, 0.667, 0.609], [2.084, 5.615, 7.112], [1.496, 10.768, 1.636], [1.872, 3.534, 9.562], [6.442, 2.983, 7.437], [7.798, 3.25, 0.079], [3.101, 2.703, 7.439], [9.086, 9.096, 7.128], [8.957, 6.007, 4.818], [3.584, 9.473, 0.824], [8.495, 5.318, 9.352], [6.716, 9.073, 8.141], [8.268, 10.875, 3.077], [0.817, 9.049, 10.041], [9.491, 7.273, 2.553], [3.336, 9.727, 3.437], [0.723, 6.352, 9.576], [2.704, 7.474, 2.42], [6.777, 1.666, 3.8], [8.637, 7.88, 9.468], [3.947, 10.33, 6.204], [0.482, 0.331, 3.722], [9.099, 9.411, 0.983], [5.744, 2.288, 1.332], [1.518, 0.041, 6.074], [2.078, 9.488, 7.856], [5.972, 4.864, 1.305], [3.654, 0.731, 1.822], [9.626, 1.749, 10.058], [4.665, 2.515, 9.424], [2.727, 10.859, 9.956], [6.209, 10.824, 5.077], [8.4, 8.733, 4.735], [10.369, 0.303, 1.654], [6.77, 6.929, 2.889], [10.605, 7.983, 5.55], [5.885, 10.978, 2.335]], "P": [[0.209, 10.807, 2.441], [9.531, 9.074, 5.682]], "Si": [[9.554, 2.314, 6.444], [7.543, 3.025, 4.111], [4.066, 10.214, 10.549], [5.202, 0.794, 1.296], [2.394, 9.929, 6.339], [8.808, 10.911, 1.534], [10.276, 6.344, 5.645], [3.465, 7.707, 1.062], [0.959, 7.55, 10.603], [5.884, 1.878, 8.504], [1.944, 5.417, 5.426], [8.164, 1.815, 10.647], [5.521, 8.096, 8.656], [6.788, 0.084, 3.649], [8.837, 5.066, 7.781], [3.068, 10.507, 2.112], [10.151, 8.314, 1.613], [6.344, 6.444, 1.422], [0.155, 0.37, 5.353], [6.834, 3.507, 1.34], [5.025, 0.277, 6.033], [3.337, 3.304, 8.894], [7.743, 6.628, 9.979], [6.318, 4.267, 6.471], [8.283, 9.187, 8.575], [1.425, 10.236, 9.13]]}}, "run_times": ["melt and quench on the learned potential PET-MAD-S 1.6 (with VASP's single points, to correct its pressure), 6 runs (98 to 103 atoms): 7,569 to 8,200 s each on 4 vCPUs (AMD EPYC).", "r²SCAN+rVV10 relaxation in VASP, 6 runs (98 to 103 atoms): 229 to 1,292 s each on 16 vCPUs (AMD EPYC, Intel Xeon).", "r²SCAN response to a field in VASP, 4 runs (98 to 103 atoms): 896 to 1,754 s each on 16 vCPUs (AMD EPYC, Intel Xeon).", "r²SCAN+rVV10 force constants in VASP, 4 runs (98 to 103 atoms): 418 to 729 s each on 16 vCPUs (AMD EPYC, Intel Xeon).", "r²SCAN+rVV10 elastic constants in VASP, 6 runs (98 to 103 atoms): 742 to 1,332 s each on 16 vCPUs (AMD EPYC).", "HSE06 levels in VASP, 4 runs (98 to 103 atoms): 97 to 253 s each on 16 vCPUs (AMD EPYC, Intel Xeon).", "r²SCAN optical spectrum in VASP, 4 runs (98 to 103 atoms): 436 to 780 s each on 16 vCPUs (AMD EPYC, Intel Xeon).", "r²SCAN response to a field in VASP (again, by damped steps, as the Born charges had missed their sum rule), 3 runs (98 to 103 atoms): 1,012 to 1,876 s each on 16 vCPUs (AMD EPYC, Intel Xeon)."]}